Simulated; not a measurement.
{"property": "hyperfine couplings of a paramagnetic defect, as ESR and ENDOR would see them", "host": "β-Ga₂O₃", "formula": "Ga2O3", "defect": "Hf on a site of Ga next to an interstitial O", "symbol": "Hf_Ga–O_i", "charge": 0, "spin_S": "1/2", "lies_on": "site 2 of Ga's 2 kinds (6 O at a mean 2.00 Å in the crystal)", "method": "Every coupling is calculated by DFT, and not measured, in the plane-wave PAW program VASP 6.6.1 (a patched build), with the tensors as in Szász, Hornos, Marsman and Gali (Phys. Rev. B 88, 075202). Each is under its method's name: the screened hybrid HSE06; DD-PBE0, an unscreened hybrid with a share of 1/ε∞ = 0.265 of exact exchange (with ε∞ from r²SCAN in our DFT code); the meta-GGA r²SCAN; or the GGA PBEsol. With less exact exchange a trapped carrier tends to spread further. The cell has 170 sites, on r²SCAN's lattice from our DFT code, with the Γ point alone, a cutoff of 405 eV and the PAW files Ga_d_GW, Hf_sv and O. The starting structure and the spin came from an earlier search over sites, shapes and spins, in r²SCAN and HSE06 in our DFT code. HSE06 relaxed it at that spin, aiming at forces under 0.05 eV/Å. Each method was then made self-consistent at that one structure and spin, from HSE06's orbitals. The contact term includes VASP's perturbative term for the core's polarisation at O, which VASP finds with a GGA's potential in every method. It leaves out the frozen core's polarisation at Ga and Hf. No quadrupole coupling is given for Hf, as the field gradient there depends too much on the PAW file or on spin–orbit coupling. The calculation is scalar-relativistic, with no spin–orbit coupling, and so has no g shift and no orbital term. It has no vibrations either. Nuclear spins, moments and abundances are from EasySpin's table, after Stone (IAEA INDC(NDS)-0658 and 0650).", "lab_check": "For nuclei other than transition-metal guests' own, the method passed its check against 73 measured couplings of 45 centres: HSE06's median error in a coupling's size was 7%, with 65 within 30%. DD-PBE0's was 7%, r²SCAN's 10% and PBEsol's 19%. HSE06's median error in 16 measured quadrupole couplings' sizes was 8%, and 58 of 71 centres had the point group of their source's model. Signs weren't checked, and many of the measured values were read from abstracts or from others' tables. Another 8 measured centres have no finished calculation.", "known_error": "In tests in HSE06 on a few centres, the largest coupling of the atom with the most spin changed by up to 7% in a cell twice as large (5 centres, in SiC, AlN, Si₃N₄ and HfO₂), by up to 3% with a higher cutoff and finer grids (9 centres), and by under 1% when relaxed further (10). In the first two of those tests, weaker couplings changed by up to 11% and 6%. All of those were at the Γ point. For five more centres in smaller cells of InGaZnO₄, In₂O₃ and ZnO, three of them at a mean-value point, the higher cutoff and finer grids changed none by over 4%. In narrower gaps the spin reaches further, and the errors are larger: for Se⁺ in Si, in PBEsol, 512 sites on a mesh changed the nearest Si's coupling by about 20%, and a weaker one by over a factor of two. Each PAW file was tested on a few small radicals or free ions, against all-electron X2C in PySCF in the same functional, with the coupling's operator by our own code. Each isotope below has VASP's error in a for the worst test with s-like spin, and for the worst with pure p or d spin, whose a comes from polarisation alone, where there was such a test. Those errors are percentages of the all-electron HSE06 value, and a positive one lies on the side away from zero. With p or d spin, much of r²SCAN's and PBEsol's difference from HSE06 in a is this error in the core's treatment, so b and the atoms' spins compare the functionals more fairly. The field gradients weren't tested in that way. Quadrupole couplings of B, Zn, Ga, Ge and In may be somewhat off. Searching 61 defects again, with three times the random moves, found a lower state at 7 of their 183 stable charges (4%).", "definitions": "Couplings are for H = S·A·I, with the state's whole spin S, and include the sign of the isotope's magnetic moment. The isotropic part a is the contact term. The axial part b is half of the dipolar principal value of largest size, so an axial tensor has a + 2b along its axis and a − b across it. At g = 2, 28.0 MHz splits a line by 1 mT. Vzz is the electric field gradient's principal value of largest size, and η is |Vxx − Vyy|/|Vzz|. In the methods other than HSE06, b and Vzz are from the principal values whose axes lie nearest to HSE06's. An atom's spin is the net spin, in electrons, of all the space that is nearer to it than to any other atom, so a vacancy's is shared among its neighbours. The parts by angular momentum are those within its PAW sphere, which misses much of a diffuse orbital and can take in some of a neighbour's. Places are in Å from the defect's middle. They and the axes are in the Cartesian frame of the primitive cell below. A small v is a vacancy.", "notes": ["In the search this charge was never the lowest, at any Fermi level in the gap, so it would be seen only out of equilibrium, as after light or irradiation."], "structure_in_HSE06": {"in_words": "One O lies between the sites, with 2 Ga at 2.00 to 2.37 Å, 2 O at 2.05 to 2.20 Å and 1 Hf at 2.08 Å. One Hf lies on a 6-fold site of Ga, with 7 O at 2.04 to 2.22 Å. Those two atoms are 2.08 Å apart.", "atoms_as_element_x_y_z_spin": ["O 0.61 0.35 -0.77 0.63", "Hf -0.61 -0.35 0.77 -0.01", "Ga -0.71 1.14 -2.06 -0.01", "O -0.35 -2.07 -0.29 0.00", "O -1.04 1.42 -0.19 0.26", "O -2.67 -0.43 0.60 0.00", "O 1.32 -0.43 1.64 0.00", "O 2.48 -0.46 -1.57 0.12", "O -0.81 1.13 2.38 0.00", "O -0.81 -1.93 2.32 0.00", "Ga 2.62 -0.38 0.26 -0.01"]}, "spin_on_all_atoms_by_element": {"HSE06": {"Ga": -0.02, "Hf": -0.01, "O": 1.03}, "DD-PBE0": {"Ga": -0.02, "Hf": -0.01, "O": 1.03}, "r²SCAN": {"Ga": -0.02, "Hf": -0.01, "O": 1.03}, "PBEsol": {"Ga": -0.01, "Hf": -0.01, "O": 1.02}}, "isotopes": {"¹⁷O": {"I": "5/2", "γ/2π_MHz/T": -5.774, "Q_barn": -0.0256, "natural_abundance_percent": 0.038, "tests_on_radicals": {"with s-like spin": {"all_electron_a_in_HSE06_MHz": -275, "VASP's_error_percent": {"HSE06": 3, "r²SCAN": 15, "PBEsol": 6}}, "with pure p spin": {"all_electron_a_in_HSE06_MHz": -58.8, "VASP's_error_percent": {"HSE06": 5, "r²SCAN": 69, "PBEsol": 19}}, "VASP's_error_in_b_in_HSE06_percent": 2}}, "¹⁷⁷Hf": {"I": "7/2", "γ/2π_MHz/T": 1.728, "Q_barn": 3.37, "natural_abundance_percent": 18.6, "tests_on_radicals": {"with pure d spin": "none", "with s-like spin": {"all_electron_a_in_HSE06_MHz": 511, "VASP's_error_percent": {"HSE06": 10, "r²SCAN": 10, "PBEsol": 12}}, "VASP's_error_in_b_in_HSE06_percent": -7}}, "⁶⁹Ga": {"I": "3/2", "γ/2π_MHz/T": 10.248, "Q_barn": 0.171, "natural_abundance_percent": 60.108, "tests_on_radicals": {"with s-like spin": {"all_electron_a_in_HSE06_MHz": 1783, "VASP's_error_percent": {"HSE06": -1, "r²SCAN": -3, "PBEsol": 0}}, "with pure p spin": {"all_electron_a_in_HSE06_MHz": -310, "VASP's_error_percent": {"HSE06": 22, "r²SCAN": 31, "PBEsol": 5}}, "VASP's_error_in_b_in_HSE06_percent": -2}}}, "about_the_shells": "No symmetry was imposed on the runs. The approximate point group has those of the crystal's operations that keep the nearby atoms within 0.07 Å (0.2 Å in a flexible network, if its bonds match), and the main spins and their couplings within 15%, in HSE06 or on a mesh if one was run. Spins and tensors are averaged over it, since the supercell and its k-point often have less symmetry than the defect. Where they split like nuclei by more than that, the group found is too low. A shell is the nuclei of one element that lie about as far from the defect's middle and whose principal values match within about 5% of the largest, by symmetry or by chance. Its values are their mean, and its place, neighbours and axis are those of one of them. Only the defect's own atoms, those with the most spin and the most strongly coupled are given, and none that lies nearly as close to the defect's image in the next cell. The values are for one frozen structure, whose spin can be gathered on fewer atoms than ESR finds. A real centre that hops or tunnels between like distortions shows their average, and one on another of the host's sites may differ.", "approximate_point_group": "C1", "shells": [{"nucleus": "¹⁷O", "count": 1, "role": "the defect's own and the one with the most spin in HSE06", "place_Å": "0.61 0.35 -0.77", "neighbours": "1 Ga at 2.00 Å, 2 O at 2.05 to 2.20 Å and 1 Hf at 2.08 Å", "spin_on_each_atom": {"HSE06": 0.633, "DD-PBE0": 0.64, "r²SCAN": 0.591, "PBEsol": 0.534}, "spin_in_its_sphere_in_HSE06": {"s": 0.009, "p": 0.563}, "isotropic_a_MHz": {"HSE06": -37.0, "DD-PBE0": -36.7, "r²SCAN": -75.0, "PBEsol": -22.2}, "core's_part_of_a_in_HSE06_MHz": 94.1, "axial_b_MHz": {"HSE06": -107, "DD-PBE0": -109, "r²SCAN": -101, "PBEsol": -89.0}, "principal_values_in_HSE06_MHz": [-252, 70.9, 69.8], "axis_of_b_in_HSE06": "0.69 -0.65 -0.33", "quadrupole_coupling_eQVzz/h_MHz": {"HSE06": -8.82, "DD-PBE0": -8.99, "r²SCAN": -7.79, "PBEsol": -6.47}, "η_in_HSE06": 0.38}, {"nucleus": "¹⁷⁷Hf", "count": 1, "role": "the defect's own", "place_Å": "-0.61 -0.35 0.77", "from_the_nearest_atom_with_the_most_spin_Å": 2.08, "neighbours": "7 O at 2.04 to 2.22 Å", "spin_on_each_atom": {"HSE06": -0.013, "DD-PBE0": -0.013, "r²SCAN": -0.011, "PBEsol": -0.008}, "spin_in_its_sphere_in_HSE06": {"s": -0.001, "p": -0.001, "d": -0.012}, "isotropic_a_MHz": {"HSE06": -28.2, "DD-PBE0": -28.7, "r²SCAN": -26.4, "PBEsol": -21.3}, "axial_b_MHz": {"HSE06": -0.74, "DD-PBE0": -0.75, "r²SCAN": -0.71, "PBEsol": -0.59}, "principal_values_in_HSE06_MHz": [-29.7, -28.1, -26.9], "axis_of_b_in_HSE06": "0.03 0.90 -0.43"}, {"nucleus": "¹⁷O", "count": 1, "place_Å": "-1.04 1.42 -0.19", "from_the_nearest_atom_with_the_most_spin_Å": 2.05, "neighbours": "2 Ga at 1.86 to 1.92 Å, 1 Hf at 2.05 Å and 1 O at 2.05 Å", "spin_on_each_atom": {"HSE06": 0.256, "DD-PBE0": 0.253, "r²SCAN": 0.263, "PBEsol": 0.271}, "spin_in_its_sphere_in_HSE06": {"s": 0.008, "p": 0.232}, "isotropic_a_MHz": {"HSE06": -52.3, "DD-PBE0": -53.3, "r²SCAN": -60.5, "PBEsol": -35.5}, "core's_part_of_a_in_HSE06_MHz": 39.6, "axial_b_MHz": {"HSE06": -46.4, "DD-PBE0": -46.2, "r²SCAN": -47.3, "PBEsol": -46.6}, "principal_values_in_HSE06_MHz": [-145, -6.07, -5.59], "axis_of_b_in_HSE06": "0.88 -0.37 -0.28", "quadrupole_coupling_eQVzz/h_MHz": {"HSE06": -2.47, "DD-PBE0": -2.47, "r²SCAN": -2.36, "PBEsol": -2.46}, "η_in_HSE06": 0.41}, {"nucleus": "⁶⁹Ga", "count": 1, "place_Å": "-0.71 1.14 -2.06", "from_the_nearest_atom_with_the_most_spin_Å": 2.0, "neighbours": "5 O at 1.86 to 2.00 Å", "spin_on_each_atom": {"HSE06": -0.01, "DD-PBE0": -0.01, "r²SCAN": -0.009, "PBEsol": -0.006}, "spin_in_its_sphere_in_HSE06": {"s": -0.005, "p": -0.008, "d": 0.001}, "isotropic_a_MHz": {"HSE06": -93.6, "DD-PBE0": -95.0, "r²SCAN": -85.0, "PBEsol": -67.2}, "axial_b_MHz": {"HSE06": -2.32, "DD-PBE0": -2.4, "r²SCAN": -1.99, "PBEsol": -1.22}, "principal_values_in_HSE06_MHz": [-98.3, -92.7, -89.9], "axis_of_b_in_HSE06": "0.44 0.20 0.87", "quadrupole_coupling_eQVzz/h_MHz": {"HSE06": 21.3, "DD-PBE0": 21.4, "r²SCAN": 20.8, "PBEsol": 20.6}, "η_in_HSE06": 0.37}, {"nucleus": "¹⁷O", "count": 1, "place_Å": "2.48 -0.46 -1.57", "from_the_nearest_atom_with_the_most_spin_Å": 2.2, "neighbours": "3 Ga at 1.84 to 1.94 Å", "spin_on_each_atom": {"HSE06": 0.124, "DD-PBE0": 0.121, "r²SCAN": 0.142, "PBEsol": 0.158}, "spin_in_its_sphere_in_HSE06": {"s": 0.006, "p": 0.111}, "isotropic_a_MHz": {"HSE06": -45.5, "DD-PBE0": -45.9, "r²SCAN": -50.2, "PBEsol": -38.8}, "core's_part_of_a_in_HSE06_MHz": 18.6, "axial_b_MHz": {"HSE06": -22.5, "DD-PBE0": -22.1, "r²SCAN": -25.1, "PBEsol": -26.4}, "principal_values_in_HSE06_MHz": [-90.4, -23.3, -22.7], "axis_of_b_in_HSE06": "0.91 -0.20 -0.36", "quadrupole_coupling_eQVzz/h_MHz": {"HSE06": 4.65, "DD-PBE0": 4.69, "r²SCAN": 4.23, "PBEsol": 3.99}, "η_in_HSE06": 0.4}, {"nucleus": "⁶⁹Ga", "count": 1, "place_Å": "2.62 -0.38 0.26", "from_the_nearest_atom_with_the_most_spin_Å": 2.37, "neighbours": "4 O at 1.83 to 1.89 Å", "spin_on_each_atom": {"HSE06": -0.006, "DD-PBE0": -0.006, "r²SCAN": -0.005, "PBEsol": -0.004}, "spin_in_its_sphere_in_HSE06": {"s": -0.002, "p": -0.004}, "isotropic_a_MHz": {"HSE06": -42.4, "DD-PBE0": -42.9, "r²SCAN": -40.6, "PBEsol": -31.7}, "axial_b_MHz": {"HSE06": -1.17, "DD-PBE0": -1.2, "r²SCAN": -1.07, "PBEsol": -0.55}, "principal_values_in_HSE06_MHz": [-44.8, -41.7, -40.8], "axis_of_b_in_HSE06": "0.69 0.15 0.71", "quadrupole_coupling_eQVzz/h_MHz": {"HSE06": 26.9, "DD-PBE0": 27.0, "r²SCAN": 26.4, "PBEsol": 26.0}, "η_in_HSE06": 0.3}, {"nucleus": "⁶⁹Ga", "count": 1, "place_Å": "-0.77 2.83 1.00", "from_the_nearest_atom_with_the_most_spin_Å": 3.34, "neighbours": "6 O at 1.86 to 2.19 Å", "spin_on_each_atom": {"HSE06": -0.002, "DD-PBE0": -0.002, "r²SCAN": -0.002, "PBEsol": -0.001}, "spin_in_its_sphere_in_HSE06": {"s": -0.002, "p": -0.002, "d": 0.001}, "isotropic_a_MHz": {"HSE06": -30.5, "DD-PBE0": -30.3, "r²SCAN": -34.1, "PBEsol": -29.8}, "axial_b_MHz": {"HSE06": 0.88, "DD-PBE0": 0.87, "r²SCAN": 0.85, "PBEsol": 1.07}, "principal_values_in_HSE06_MHz": [-31.5, -31.3, -28.7], "axis_of_b_in_HSE06": "0.46 0.73 0.51", "quadrupole_coupling_eQVzz/h_MHz": {"HSE06": -25.4, "DD-PBE0": -25.6, "r²SCAN": -24.7, "PBEsol": -24.3}, "η_in_HSE06": 0.29}, {"nucleus": "¹⁷O", "count": 1, "place_Å": "-2.73 2.79 0.77", "from_the_nearest_atom_with_the_most_spin_Å": 4.41, "neighbours": "3 Ga at 1.81 to 1.96 Å", "spin_on_each_atom": {"HSE06": 0.024, "DD-PBE0": 0.022, "r²SCAN": 0.031, "PBEsol": 0.039}, "spin_in_its_sphere_in_HSE06": {"s": 0.002, "p": 0.02}, "isotropic_a_MHz": {"HSE06": -13.6, "DD-PBE0": -13.5, "r²SCAN": -16.6, "PBEsol": -16.3}, "core's_part_of_a_in_HSE06_MHz": 3.32, "axial_b_MHz": {"HSE06": -4.33, "DD-PBE0": -4.16, "r²SCAN": -5.47, "PBEsol": -6.59}, "principal_values_in_HSE06_MHz": [-22.2, -9.32, -9.19], "axis_of_b_in_HSE06": "0.64 -0.56 -0.53", "quadrupole_coupling_eQVzz/h_MHz": {"HSE06": 6.5, "DD-PBE0": 6.5, "r²SCAN": 6.28, "PBEsol": 6.21}, "η_in_HSE06": 0.19}], "agreement_between_methods": {"about": "Each is against HSE06. The overlap is 1 − Σ|s − s′|/Σ(|s| + |s′|) over all atoms, and is 1 where their spins are the same. The counts and the mean are over the shells above that have a principal value of 5 MHz or more in HSE06, and the mean is of the changes' sizes, in the principal value whose axis lies nearest to that of HSE06's largest. DD-PBE0 has nearly HSE06's share of exact exchange in this host, so their agreement is little test.", "DD-PBE0": {"overlap_of_the_atoms'_spins": 0.99, "shells_with_the_same_sign_of_a": "8 of 8", "same_strongest_shell": true, "mean_change_in_the_largest_principal_value_percent": 1}, "r²SCAN": {"overlap_of_the_atoms'_spins": 0.96, "shells_with_the_same_sign_of_a": "8 of 8", "same_strongest_shell": true, "mean_change_in_the_largest_principal_value_percent": 10}, "PBEsol": {"overlap_of_the_atoms'_spins": 0.91, "shells_with_the_same_sign_of_a": "8 of 8", "same_strongest_shell": true, "mean_change_in_the_largest_principal_value_percent": 18}}, "host_crystal": {"space_group": "C2/m", "primitive_cell_Å": ["0.0000 3.0398 0.0000", "-1.3888 0.0000 5.6410", "6.1283 -1.5199 0.0022"], "supercell_matrix": [[-2, -2, -1], [-4, 1, 0], [1, -1, -2]], "nearest_image_Å": 12.6}, "run_times": ["a rough start in PBEsol or PBEsol+U, an HSE06 relaxation, and the couplings in HSE06 and then in the three other methods, in VASP (171 atoms): 8,441 s on 32 vCPUs (AMD EPYC)."]}